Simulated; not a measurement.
{"what": "Modifying a surface, as before an etch: added S, on bare Ru(10-10)", "coverage": "6 S atoms in the cell, which is 6.5 per nm², or 3/4 for each (1×1) cell of the unreconstructed face", "series": "The coverage changes, through 1, 2, 4, 6, 8, 12 and 16 in the cell.", "method": "Plane-wave PAW DFT in our DFT code, with a smooth cutoff centred on 570 eV, a shifted 3×4 mesh, a dipole correction, and Gaussian smearing of 0.2 eV, extrapolated to zero. Slabs and gases were relaxed in r²SCAN+rVV10. RPBE and rev-vdW-DF2 are single points on the r²SCAN+rVV10 structures and lattice, and of those only rev-vdW-DF2 has dispersion. The cell keeps the untreated lattice, so a modified layer can be strained. Energies have no zero-point, thermal or spin–orbit terms, and none is a barrier. Each slab's energy had a search for lower electronic states, spin-polarised ones included. Each gas is the lowest of a few shapes, in each functional's own lowest spin, which needn't be the measured ground state.", "starting_surface": "Ru₆₄, over 91.7 Å². The slab was cut from the bulk crystal, with 8 atomic layers. The lowest 2 are held at the bulk's places.", "search": "Basin hopping with short anneals, on the learned potentials PET-MAD-XS and PET-MAD-S (1.6), which have no spin, tried 8,217 structures, with the added atoms on the surface, in its bonds and beneath it. The lowest structures at a lower coverage (repeated at other sites) and with other added elements were also tried here, first on a learned potential. The surface's own atoms could move, but none was added or lost. A structure didn't count if a molecule had come off, if two like added atoms had bonded, if one lay among the held atoms, or if it stood over 6 Å above the starting top. DFT calculated 16 of them and relaxed 4, with PET-MAD-S choosing the optimiser's steps. The lowest in this cell needn't be the real surface's form, nor one that it can reach.", "known_errors": "This kind's check against measurements passed for structures, and missed for energies and levels. In r²SCAN+rVV10, 25 bond lengths of adatoms on metals, Si and Ge were off by a mean 1.3% (0.03 Å), and the commonest site was right in all 30 layers, though for I on Ni(100) the lowest structure was a rebuilt one, and not the measured overlayer. It overbound H, O, Cl and I on metals by a mean 12% of the bond to the free atom (0.41 eV in 14 cases, against a mark of 8%), and by 28% in the four with a halogen. On those 14, rev-vdW-DF2 erred by 12% and RPBE by 5%. They take the lowest calculated coverage, which can be below the measured one. In r²SCAN+rVV10, eight changes of a work function, ionisation energy or electron affinity were off by a mean 38% (0.51 eV, against a mark of 25%), and 11 of 12 measured signs were right. The largest error was 87% (2.6 eV), for O on diamond, where the search found a rebuilt layer that the real surface needn't have. Against nine measured enthalpies of reactions among main-group gases, the bare electronic energies were off by a mean 2% (0.16 eV) in r²SCAN+rVV10, 8% in RPBE, 5% in rev-vdW-DF2 and 2% in HSE06. Against four of tungsten's fluorides, which also lack spin–orbit coupling, r²SCAN+rVV10 overbound by a mean 7% (0.9 eV). Removal energies haven't been checked against measurements, and aren't etch rates. They can jump by several eV between coverages, with how well the hole heals. Of about 1,600 whose remaining atoms another calculation also reached, a fifth were over 10% lower with the rest in its lowest known form. RPBE's removal energies can be far below the others'. In one test each on Si, TiN and HfO₂, relaxing the slabs in RPBE at its own volume raised them by 1, 5 and 19% (up to 0.65 eV), which closed under a fifth of that difference. A second search, twice as hard and from another seed, ended over 0.05 eV a cell above or below the first in 3 of 78 plain overlayers, and in 33 of 76 rebuilt layers. Those 33 differed by a median 3% of the mean reaction energy (0.04 eV), and four by over 10%. On the same structures and one k-point, VASP differed from our DFT code by a mean 0.7% in both 173 reaction energies (0.01 eV) and 100 removal energies (0.03 eV).", "doubts": ["Some of these results are doubtful; see the notes after them."], "lowest_structure_in_r²SCAN+rVV10": "The added atoms lie on the surface, and break none of its back bonds.", "reaction_energies_eV (negative is downhill)": [{"reaction": "1/2 S₂(g) → S(surface)", "mean_from_the_starting_surface": {"r²SCAN+rVV10": -3.53, "RPBE": -2.79, "rev-vdW-DF2": -3.39}, "methods_on_its_sign": "they agree", "mean_from_4_to_6_in_the_cell": {"r²SCAN+rVV10": -3.15, "RPBE": -2.41, "rev-vdW-DF2": -3.02}}, {"reaction": "S(g) → S(surface)", "mean_from_the_starting_surface": {"r²SCAN+rVV10": -5.96, "RPBE": -5.14, "rev-vdW-DF2": -5.85}, "methods_on_its_sign": "they agree"}, {"reaction": "H₂S(g) → S(surface) + H₂(g)", "mean_from_the_starting_surface": {"r²SCAN+rVV10": -2.72, "RPBE": -2.03, "rev-vdW-DF2": -2.63}, "methods_on_its_sign": "they agree"}], "taking_off_an_atom": {"about": "The energy to take one atom of the surface into the gas, alone or with ligands from within 5 Å. PET-MAD-S ranked up to 12 unlike atoms that have enough within that reach, mostly with only their own and the nearest others, and DFT relaxed what the easiest of those left behind. That had no further search, so each value is an upper bound on its reaction's energy in this cell. A lone atom was taken from a modified site. Bonds and moves are net changes, since a like atom can drop into the hole. Only these products were tried.", "from_this_surface": [{"leaves_as": "Ru(g)", "its_unpaired_electrons_in_r²SCAN+rVV10": 4, "energy_eV": {"r²SCAN+rVV10": 7.69, "RPBE": 6.73, "rev-vdW-DF2": 8.15}, "methods_on_the_sign": "they agree", "bonds_cut": {"Ru–Ru": 8, "Ru–S": 2}, "atoms_tried": 5, "largest_move_of_the_rest_Å": 0.09, "doubts": ["Some of these results are doubtful; see the notes after them."], "notes_on_the_results": {"doubts": ["It's magnetic in r²SCAN+rVV10 (9.4 μB over all atoms) but hardly or not at all in RPBE, so that may be r²SCAN's known excess of magnetism."]}}], "from_the_starting_surface": [{"leaves_as": "Ru(g)", "its_unpaired_electrons_in_r²SCAN+rVV10": 4, "energy_eV": {"r²SCAN+rVV10": 7.91, "RPBE": 6.92, "rev-vdW-DF2": 8.22}, "methods_on_the_sign": "they agree", "bonds_cut": {"Ru–Ru": 8}, "atoms_tried": 3, "largest_move_of_the_rest_Å": 0.07, "doubts": ["Some of these results are doubtful; see the notes after them."], "notes_on_the_results": {"doubts": ["It's magnetic in r²SCAN+rVV10 (13.0 μB over all atoms) but hardly or not at all in RPBE, so that may be r²SCAN's known excess of magnetism.", "In r²SCAN+rVV10 the program warned of: unconfirmed state.", "In RPBE the program warned of: unconfirmed state.", "In rev-vdW-DF2 the program warned of: unconfirmed state."]}}]}, "the_modified_layer": {"about": "All in r²SCAN+rVV10, as means over each group. For the surface's own atoms, two numbers are the values before and after the modification. Bonds are judged by distance. A back bond joins two of the starting surface's atoms, other than H and terminal groups, and counts as broken once it's 25% longer or another atom has gone into it. ICOHP (more negative for a stronger covalent bond, and not a bond energy) and the bond order ICOBI come from our DFT code's own, still provisional projection, and compare only between bonds of the same elements. Bader's charges are left out where their basins are in doubt. Löwdin's depend on the projection, and show only trends.", "added_atoms": [{"atoms": "4 S, bonded to 3 Ru", "height_over_those_Å": 1.64, "Bader_charge_e": -0.45, "Löwdin_charge_e": -0.19, "S–Ru": {"length_Å": 2.313, "range_Å": [2.28, 2.34], "ICOHP_eV": -3.19, "ICOBI": 0.55}}, {"atoms": "2 S, bonded to 4 Ru", "height_over_those_Å": 1.53, "Bader_charge_e": -0.51, "Löwdin_charge_e": -0.2, "S–Ru": {"length_Å": 2.38, "range_Å": [2.34, 2.42], "ICOHP_eV": -2.65, "ICOBI": 0.42}}], "lowest_and_highest_added_atom_over_the_starting_top_Å": [1.22, 1.46], "mean_distance_to_the_nearest_like_added_atom_Å": {"S": 3.57}, "the_surface's_atoms": [{"atoms": "12 Ru, bonded to 1 S of the added atoms", "rise_Å": 0.01, "Bader_charge_e": [-0.04, 0.14], "change_of_Löwdin_charge_e": 0.12, "size_of_the_Hirshfeld_moment_μB": [0.25, 0.15], "back_bonds_an_atom": {"before": 9.3, "kept": 9.3}, "kept_back_bonds": {"to": "Ru", "length_Å": [2.637, 2.65], "ICOHP_eV": [-1.59, -1.48], "ICOBI": [0.351, 0.318]}}, {"atoms": "4 Ru, bonded to 2 S of the added atoms", "rise_Å": 0.09, "Bader_charge_e": [-0.04, 0.23], "change_of_Löwdin_charge_e": 0.13, "size_of_the_Hirshfeld_moment_μB": [0.75, 0.04], "back_bonds_an_atom": {"before": 8.0, "kept": 8.0}, "kept_back_bonds": {"to": "Ru", "length_Å": [2.627, 2.664], "ICOHP_eV": [-1.64, -1.4], "ICOBI": [0.386, 0.321]}}], "broken_back_bonds_in_the_cell": 0, "the_cell's_net_and_summed_absolute_moments_μB": {"before": [-0.0, 13.8], "after": [2.23, 9.3], "note": "6.5 of that last sum lies on the held atoms at the slab's back, and not in the modified layer."}}, "levels_eV": {"work_function_before_and_after": {"r²SCAN+rVV10": [4.86, 5.14], "RPBE": [4.57, 4.87], "rev-vdW-DF2": [5.01, 5.18]}, "its_change": {"r²SCAN+rVV10": 0.28, "RPBE": 0.31, "rev-vdW-DF2": 0.17}}, "other_structures": {"others_that_r²SCAN+rVV10_relaxed_to_within_0.01_to_0.2_eV_a_cell": 2, "some_with_other_sites_or_bonds (which needn't be the next lowest)": [{"r²SCAN+rVV10_energy_above_this_one_eV_a_cell": 2.1, "added_atoms": "3 S bonded to 3 Ru; 3 S bonded to 4 Ru. Broken bonds of the surface's own: 4."}]}, "structure": {"about": "Relaxed in r²SCAN+rVV10, in Cartesian Å, and without its 32 deepest atoms.", "cell": [[10.788, 0.0, 0.0], [0.0, 8.504, 0.0], [0.0, 0.0, 27.0]], "added": ["S 4.12 0.20 11.10", "S 1.27 1.92 11.10", "S 4.12 4.46 11.10", "S 1.27 6.17 11.10", "S 8.09 5.31 10.86", "S 8.09 1.06 10.86"], "others": ["Ru 2.70 3.19 9.75", "Ru 2.70 7.44 9.75", "Ru 8.09 3.19 9.71", "Ru 8.09 7.44 9.71", "Ru 5.37 3.16 9.71", "Ru 5.37 7.41 9.71", "Ru 0.02 3.22 9.71", "Ru 0.02 7.47 9.71", "Ru 1.33 1.06 8.95", "Ru 4.06 1.06 8.95", "Ru 1.33 5.32 8.95", "Ru 4.06 5.31 8.95", "Ru 9.44 1.06 8.94", "Ru 9.44 5.31 8.94", "Ru 6.75 1.07 8.94", "Ru 6.75 5.32 8.94", "Ru 6.73 3.19 7.43", "Ru 9.46 3.19 7.43", "Ru 6.73 7.44 7.43", "Ru 9.46 7.44 7.43", "Ru 1.34 3.21 7.42", "Ru 4.05 3.17 7.42", "Ru 1.34 7.46 7.42", "Ru 4.05 7.42 7.42", "Ru 8.09 1.06 6.66", "Ru 8.09 5.31 6.66", "Ru 2.70 1.06 6.65", "Ru 2.70 5.31 6.65", "Ru 5.39 1.06 6.63", "Ru 5.39 5.31 6.63", "Ru 0.01 1.07 6.63", "Ru 0.01 5.32 6.63"]}, "notes_on_the_results": {"doubts": ["It's magnetic in r²SCAN+rVV10 (9.3 μB over all atoms) but hardly or not at all in RPBE, so that may be r²SCAN's known excess of magnetism.", "Of the starting surface: It's magnetic in r²SCAN+rVV10 (13.8 μB over all atoms) but hardly or not at all in RPBE, so that may be r²SCAN's known excess of magnetism."]}, "run_times": ["r²SCAN+rVV10 relaxation of the starting surface in our DFT code, with other functionals' single points (64 atoms): 5,924 s on 16 vCPUs (AMD EPYC).", "r²SCAN+rVV10 relaxations of a gas in our DFT code, with other functionals' single points, 5 runs (1 to 3 atoms): 29 to 671 s each on 8 vCPUs (AMD EPYC).", "relaxations with the treatment undone, on the learned potential PET-MAD-S (1.6): 17 s on 32 vCPUs (AMD EPYC).", "r²SCAN+rVV10 relaxations of the surfaces that products leave behind, in our DFT code, with other functionals' single points, 2 runs (63 to 69 atoms): 2,002 to 5,208 s each on 32 vCPUs (AMD EPYC, Intel Xeon).", "basin hopping on the learned potentials PET-MAD-XS and PET-MAD-S (1.6), 2 runs (70 atoms): 464 to 1,068 s each on 16 vCPUs (AMD EPYC).", "r²SCAN+rVV10 relaxations of a coverage's candidates in our DFT code, with other functionals' single points (70 atoms): 12,761 s on 32 vCPUs (Intel Xeon).", "relaxations with a learned potential, and not DFT, 2 runs (70 atoms): 1 s each on one shared H100."]}